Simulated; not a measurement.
{"formula": "MgPa4O10", "space_group": "I4/m", "property": "magnetic ordering temperature, exchange couplings and magnons", "method": {"name": "r²SCAN linear response, with a classical Monte Carlo", "program": "The DFT code and UppASD 6.0.2", "known_error": "Our tests had too few crystals with such spins to give its error, but a weak ferromagnet's temperature can be over ten times too high."}, "notes": ["These values belong to the calculated collinear order, which may well not be the real one, and another order would have others.", "The spins are turned slightly, with all the electrons free to relax, and the energy is mapped on E = −Σ J e·e over pairs of unit vectors, so a positive J favours parallel spins.", "The response is on a k-mesh of 648 points, with 162 empty bands and a smearing of 0.1 eV.", "The Curie–Weiss temperature is much rougher than an ordering temperature, and can have the wrong sign where couplings compete.", "The remaining notes are on the crystal's structure and ground state.", "Few compounds of Pa have been made, so a missing competing phase is likelier than usual.", "A partly filled 5f shell has several states in r²SCAN, and a calculation can end in one that is up to 0.1 eV per atom above the lowest, with another gap and another ranking of the magnetic orders.", "r²SCAN can give a metal moments that are too large, or that the real one lacks, and can choose the wrong order."], "caution": "Some of these results are doubtful; see the notes after them.", "structure": {"cell": {"a": 8.488, "c": 5.362}, "sites": [["Mg", "2a", 0, 0, 0], ["Pa", "8h", 0.2046, 0.3982, 0], ["O", "4d", 0, 0.5, 0.25], ["O", "16i", 0.1002, 0.2019, 0.2517]], "relaxed_in": "r²SCAN", "starting_structure": "a calculated one from the Alexandria database"}, "values": {"curie_temperature_K": null}, "ground_state": {"method": "r²SCAN", "program": "dft", "energy_above_hull_meV_per_atom": 0, "magnetic_order": "ferromagnetic"}, "notes_on_the_results": {"notes": ["Because of the f moments of Pa, none of the figures below is given as a value.", "An oxide or a halide without a gap is often a false metal, whose couplings can be far from the real crystal's.", "In this calculation it is a metal. Its spins are Pa 0.50 μB, with what they induce around them. Spin–orbit coupling is left out, and the functional describes the f moments of Pa badly, so what follows may be far from the truth.", "The chief couplings in meV, each with the first atom's number of such neighbours: Pa–Pa +12.8 (2 at 3.75 Å), +8.9 (2 at 3.75 Å), +7.0 (4 at 3.84 Å), +15.4 (1 at 3.88 Å), +1.8 (1 at 5.30 Å), +2.8 (2 at 5.37 Å), 0.0 (2 at 5.37 Å), −0.31 (4 at 6.57 Å), −0.20 (4 at 6.57 Å).", "All of one atom's couplings add up to: Pa +83.0 meV. The model fades them out between 7 and 14 Å, and each sum is of the faded ones, though the chief couplings are given whole.", "In the model this order is stable against every small turn, so no spiral, canting or other order lies lower.", "In a classical Monte Carlo (UppASD) it orders at 223 K, against 321 K in mean field. Moments this small change their size as they turn, which the model leaves out, so the temperatures may be wrong by a factor of two or more. The Curie–Weiss temperature is +321 K.", "Magnons, by UppASD's linear spin-wave theory without anisotropy: their band is 501 meV wide, and the stiffness D of ħω = Dq² is 537 meV Å². That is an exchange stiffness A of 2.2 pJ/m. The higher magnons would be broadened by the electrons' spin flips. The model holds these small moments at a fixed size, so its magnons may be far off.", "The remaining notes are on the crystal's structure and ground state.", "The ground state's moments on protactinium are the spins alone, without the orbital moments that spin–orbit coupling brings. The real moments on protactinium, and their order, may be quite different, or they may vanish.", "The ground state's Fermi level lies about 0.4 eV above a gap of about 3.4 eV, with 2 electrons between them for every 15 atoms. r²SCAN puts the filled 5f levels of protactinium too high and the empty ones too low, which can close a gap, and then makes its magnetic order unreliable. Such salts are usually insulators, so the real crystal may well have a gap.", "Spin–orbit coupling takes the ground state's density of states at the Fermi level from 0.40 to 0.61 per eV per atom. So large a change may come from a sharp peak, and is then unreliable.", "Spin–orbit coupling takes the ground state's largest spin moment from 0.38 to 0.24 μB."]}, "run_times": {"this_property": ["r²SCAN single point with exchange couplings (15 atoms, 648 k-points, spin-polarised): 1.7 h on 16 vCPUs (Intel Xeon).", "UppASD, classical Heisenberg Monte Carlo temperature scan with the model's ground state and spin waves (4 spins and 514 couplings per cell, supercells of some thousands of spins): 19 s on 16 vCPUs (AMD EPYC).", "Together these used 28 vCPU-hours."]}}